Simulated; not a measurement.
{"fragment": "N2H4", "formula": "H4N2", "covered_by": "CH3*, 6 in the cell, or 5.9 a nm²", "face": "Ru(0001)", "about": "Part of a network of reactions for the thermal atomic layer deposition of Ru on itself. The slab was cut from the crystal at rev-vdW-DF2's lattice (a = 2.711, c = 4.276 Å), and is 6.4 Å thick, with its lowest 50% of atoms held. In rev-vdW-DF2's tests of this slab with Cl, CO and an adatom, a finer k-mesh than the energies' moved an energy of adsorption by up to 0.01 eV (0.5%), a wider cell (where the site was the same) by 0.01 eV (0.6%), and more held layers by 0.07 eV (3.3%), where the percentages are of those energies' mean size.", "method": "Plane-wave PAW DFT in our DFT code. rev-vdW-DF2 made the structures and vibrations, from starts that learned potentials proposed, and r²SCAN+rVV10, optB88-vdW and RPBE are single points on those structures. optB88-vdW is close kin to rev-vdW-DF2, so their agreement shows little. RPBE has no dispersion, so it binds large fragments too weakly, to the slab and to each other. A star marks what is adsorbed. Energies are electronic, with no zero-point energy unless they say so. PET-MAD ran with D3 dispersion. The slab is Ru64, with its lowest 32 atoms held, in a cell of 1.02 nm² by 22.5 Å, with a dipole correction. Its k-mesh is 2×2 shifted for structures and 3×3 shifted for energies, which are extrapolated from a Gaussian smearing of 0.2 eV. Each energy had a search for lower electronic states. rev-vdW-DF2's also tested for a magnet, and the other methods have spin only where it found one. In a bond or a structure the slab's atoms are marked (s) and the layer's (l), and z is from the slab's highest atom under the layer alone. Atoms count as bonded within 1.22 times the sum of their covalent radii plus 0.1 Å, and hollows of different stacking aren't told apart. Wavenumbers are with the slab held still, so by the reduced mass the stretch of a bond to one of its atoms is too low, by up to about half where that atom is much the lighter. The layer is held still too, so the stretch of a heavy atom's bond to one of its light atoms can be several times too low. The layer's copies are spectators, and whatever the equation names is added to them. Every structure has that same count, which stay whole on the slab but are arranged anew, and its energy is taken against the layer alone, as its own search arranged it, which needn't be the lowest way. What is added can squeeze the spectators into the rest of a small cell, which can cost more than on a wide face at this coverage. Only a metal atom that is added, bare or in a complex, may bond to spectators, and not if one of its ligands is their like. Any other bond to one counts as another species, and so as another step. Whether such a layer would form, or last at a process's temperature, isn't tested here.", "the_layer_alone_in_rev-vdW-DF2": {"copies_by_their_bonds": {"C to 3 Ru": 4, "C to 2 Ru": 2}}, "known_errors": ["Against 9 binding energies of H, O and small molecules on Ru, Rh and Ir, derived from measurements, the mean absolute error was 0.33 eV (29% of the mean size) in rev-vdW-DF2, 0.49 (43%) in r²SCAN+rVV10, 0.33 (29%) in optB88-vdW and 0.29 (25%) in RPBE. In rev-vdW-DF2, all of them were too strong. RPBE's error is mostly that of NH₃ and two alkanes, which it binds too weakly or not at all. In rev-vdW-DF2, 7 differences between them of over 0.2 eV (0.61 on average) were 25% off, and 100% had the right sign. So rev-vdW-DF2 missed our pass mark (0.2 eV and 25%, with differences under 50% off and 85% right in sign). Trends between faces are barely tested. No measured case had a halogen, a precursor or a large ligand, or was on Mo or a compound.", "That check is of clean faces. Among spectators only two values were checked, water's binding among O on Ru and CO's barrier to burning among O on Rh (with 0.44 of a layer, against the measured 0.5), and the mean absolute error was 0.18 eV (20% of the mean size) in rev-vdW-DF2, 0.33 (37%) in r²SCAN+rVV10, 0.18 (21%) in optB88-vdW and 0.27 (30%) in RPBE. These are too few for a pass.", "A lower arrangement may exist. A fragment that is no step's reactant has seldom had such a start.", "Of 161 random states and tops on covered faces, a search twice as long from another seed found one lower by over 0.1 eV for 29 (18%), by 1.12 eV at most, and only a higher one for 25. It found one for 1 of the 2 that had none.", "In 14 random cases with no spin in the narrower cells, VASP's r²SCAN+rVV10 gave the saddles' heights over their two ends within 0.008 eV of this program's on average (1.0% of their mean size), and 0.04 eV at worst."], "search": "The learned potential PET-MAD relaxed 72 starts, and then 32 changes to the lowest. Another learned potential relaxed the lowest again. DFT relaxed 5 of the proposed structures.", "reaction": "N2H4(g) → N2H4*", "its_energy_eV": {"covered": {"rev-vdW-DF2": -1.26, "r²SCAN+rVV10": -1.4, "optB88-vdW": -1.35, "RPBE": -0.28, "range": "1.12 eV, 104% of their mean size (0.14 eV without RPBE)", "signs": "agree"}, "clean": {"rev-vdW-DF2": -1.74, "r²SCAN+rVV10": -1.91, "optB88-vdW": -1.68, "RPBE": -0.78}}, "rise_from_the_clean_face_eV": {"rev-vdW-DF2": 0.48, "r²SCAN+rVV10": 0.51, "optB88-vdW": 0.32, "RPBE": 0.5, "range": "0.19 eV, 42% of their mean size (0.19 eV without RPBE)", "signs": "agree"}, "in_rev-vdW-DF2": {"bonded": "N to 1 Ru (×2)", "bonded_on_the_clean_face": "N to 1 Ru (×2)", "bonds_to_the_slab_Å": {"N1–Ru(s)": [2.21], "N4–Ru(s)": [2.19]}, "own_bonds_Å": {"N1–H2": 1.03, "N1–H3": 1.03, "N1–N4": 1.48, "N4–H5": 1.03, "N4–H6": 1.03}, "bader_charge_e": 0.18, "bader_charges_e": {"N1": -0.68, "H2": 0.38, "H3": 0.38, "N4": -0.69, "H5": 0.4, "H6": 0.4}, "work_function_eV": {"the_layer_alone": 3.84, "with_it": 3.29}, "wavenumbers_cm-1": "169 185 195 319 413 440 520 851 1052 1077 1098 1332 1540 1560 3261 3287 3342 3373", "to_the_nearest_spectators_Å": ["H6–H(l) 1.97", "H3–H(l) 2.17", "H2–H(l) 2.26"], "structure_Å": "N1 0.00 0.00 2.10; H2 0.63 -0.70 2.51; H3 -0.84 0.07 2.69; N4 0.69 1.30 2.09; H5 0.10 2.01 2.55; H6 1.58 1.24 2.61; Ru(s) -0.33 -0.50 -0.02; Ru(s) 0.99 1.81 -0.02; H(l) 3.54 1.07 2.66; H(l) -2.24 1.62 2.11; H(l) 2.84 -0.81 2.07"}, "run_times": ["a search for a fragment's layers with the learned potential PET-MAD (120 atoms): 2,572 s on 16 vCPUs (AMD EPYC).", "anneals by molecular dynamics, and relaxations with a learned potential, and not DFT (88 atoms): 100 s on one shared H100.", "relaxations with a learned potential, and not DFT, 2 runs (88 to 94 atoms): 2 to 3 s each on one shared H100.", "rev-vdW-DF2 relaxation of a slab in our DFT code, 9 runs (88 to 94 atoms): 51 to 366 s each on 16 vCPUs (AMD EPYC, Intel Xeon).", "rev-vdW-DF2 single point on a slab in our DFT code, with a search for lower electronic states, 3 runs (88 to 94 atoms): 33 to 550 s each on 16 vCPUs (AMD EPYC, Intel Xeon).", "a search for a fragment's poses with the learned potential PET-MAD (70 atoms): 143 s on 16 vCPUs (AMD EPYC).", "a search for a fragment's poses among spectators with the learned potential PET-MAD (94 atoms): 362 s on 16 vCPUs (AMD EPYC).", "r²SCAN+rVV10 single point on a slab in our DFT code, with a search for lower electronic states, 2 runs (88 to 94 atoms): 124 to 200 s each on 16 vCPUs (AMD EPYC).", "optB88-vdW single point on a slab in our DFT code, with a search for lower electronic states, 2 runs (88 to 94 atoms): 43 to 118 s each on 16 vCPUs (AMD EPYC, Intel Xeon).", "RPBE single point on a slab in our DFT code, with a search for lower electronic states, 2 runs (88 to 94 atoms): 45 to 51 s each on 16 vCPUs (AMD EPYC, Intel Xeon).", "rev-vdW-DF2 force constants of an adsorbate by finite differences in our DFT code (94 atoms): 638 s on 16 vCPUs (AMD EPYC)."]}